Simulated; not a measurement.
{"formula": "AgSn2Se4", "space_group": "I-4", "property": "electric field gradients and quadrupole couplings", "method": {"name": "r²SCAN+rVV10", "program": "dft", "known_error": "In our tests on 74 crystals, 83 quadrupole couplings of various elements lay typically 10% from the measured ones, and within 25% four times in five, though small ones can be far off."}, "notes": ["The gradients are for atoms at rest. Vzz is the tensor's principal value of largest size. A site's number counts its element's sites in the structure's order.", "Spin–orbit coupling is left out, which can move the gradients at and beside Sn. In our tests it moved some heavy elements' by next to nothing, and Bi's in Bi₂Se₃ by over half."], "caution": "Some of these results are doubtful; see the notes after them.", "values": {"sites": {"Ag": {"Vzz_1e21_V_per_m2": 0.76, "asymmetry": 0.0, "Vzz_axis": "along c"}, "Sn1": {"Vzz_1e21_V_per_m2": -1.71, "asymmetry": 0.0}, "Sn2": {"Vzz_1e21_V_per_m2": 1.19, "asymmetry": 0.0}, "Se": {"Vzz_1e21_V_per_m2": -23.8, "asymmetry": 0.66}}}, "structure": {"cell": {"a": 5.789, "c": 11.69}, "sites": [["Ag", "2a", 0, 0, 0], ["Sn", "2b", 0, 0, 0.5], ["Sn", "2c", 0, 0.5, 0.25], ["Se", "8g", 0.2, 0.2845, 0.6347]], "relaxed_in": "r²SCAN+rVV10", "starting_structure": "a calculated one from the Alexandria database"}, "ground_state": {"method": "r²SCAN+rVV10", "program": "dft", "energy_above_hull_meV_per_atom": 108, "magnetic_order": "none"}, "notes_on_the_results": {"notes": ["By Löwdin's projections, Ag's d orbitals hold 9.88 electrons, and dxy + dx²−y² − (dxz + dyz)/2 − dz² is +0.01, with z along the axis of Vzz. These counts move charge from anions to cations, so they compare only between sites with like neighbours, and to about 0.03 electron. A positive imbalance makes Vzz more positive, but uneven p orbitals, which aren't counted, often outweigh it.", "At Sn1, Sn2 and Se, a coarser mesh of k-points may change the gradient by up to a quarter, or by 0.04 × 10²¹ V/m² where it is small."]}, "run_times": {"this_property": ["r²SCAN+rVV10 single point with electric field gradients, 2 runs (7 atoms): 16 s (972 k-points) and 24 s (2,000 k-points) on 16 vCPUs (AMD EPYC).", "r²SCAN+rVV10 single point (7 atoms, 432 k-points): 76 s on 4 vCPUs (Intel Xeon).", "Together these used 16 vCPU-minutes."]}}